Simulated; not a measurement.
{"conductor": "Al3Sc (L12)", "space_group": "Pm-3m (221)", "shape": "a free-standing (100) film with both faces ending in Al", "atoms_in_the_bare_cut's_repeat": "Al8Sc2", "cover_on_the_upper_face": "N", "nominal_thickness_nm_at_r²SCAN's_lattice": 1.02, "series": ["The (100) films of Al3Sc (L12) with both faces ending in Al, with N on the upper face", "Covers on the 1.02 nm (100) film of Al3Sc (L12) with both faces ending in Al"], "about": "The ballistic conductance counts the channels that are open along the current, with the atoms at rest. It's the most that this perfect periodic structure could pass, with ideal contacts, and isn't a resistivity: a real line conducts far less once it's longer than a mean free path, and roughness can scatter its surface's states most.", "method": "Plane-wave PAW DFT in VASP, in r²SCAN, PBEsol and RPBE, at 450 eV, with the datasets N, Al and Sc_sv, about 13 Å of vacuum and no dipole correction. The structure is r²SCAN's, and in PBEsol and RPBE it's scaled evenly to that method's own bulk volume, without being relaxed again. The self-consistent run, which gives the work function, has a Gaussian smearing of 0.06 eV, and k-points that span 60 Å or more. In its fixed potential we took the bands and their slopes at 546 k-points in r²SCAN, on a mesh that is 3 times as fine near the Fermi level. Our own script then continued each level linearly across its cell of that mesh, found the chemical potential at 300 K, and averaged the number of open channels over the electrons' energies. The bulk's values are calculated likewise, along the same direction. The nominal thickness is that of a layer that holds the conductor's atoms at the bulk's mean volume for an atom. The adsorption energy is over the bare film and half of a molecule of N2, at 0 K and with no zero-point energy, so a negative one binds. 1 fΩ m² is 10⁻¹⁵ Ω m², and one quantum is 77.5 µS.", "structure_found_by": "It's a flat cut through the crystal. It keeps r²SCAN's bulk lattice along its plane, in the shortest repeat. PBEsol relaxed all its atoms, both as cut and from a shaken start with no symmetry. The shaken one ended no lower, to within 5 meV, so r²SCAN then relaxed the other. Longer repeats and other packings weren't searched, so it needn't be the lowest form, and a real film might reconstruct or break up. One N atom in each repeat was then set on the upper face at 6 places in turn, and the whole film was shaken and relaxed in PBEsol. Those ended up to 0.58 eV apart, and r²SCAN relaxed the lowest, in any symmetry that it nearly had and that cost it no energy. Other coverages, other orders and starts beneath the face weren't tried. The cover has one atom in each repeat of the bare film, or 6.0 per nm². It's perfectly ordered, so it changes the bands but scatters nothing. Its atoms lie 4.1 Å apart, in rows that are 4.1 Å apart and run at 0° to [010] and 45° to [011]. r²SCAN's relaxation has 0.1 eV of smearing, and k-points that span 40 Å or more. With those it also tried a start with parallel moments and one with mixed signs. No moment of 0.1 μB stayed that lowers the cell by 3 meV, so the final runs start with no spin.", "tests": "Our sums gave free electrons' exact conductance within 1% in one, two and three dimensions, but they can miscount at a node or a small gap, usually upwards, unless the mesh there is very fine. Several metals' bulk conductances are within about 1% of those that a second code, our DFT code, gave by another method, and CoSi's and CuAl2's within 3%. A finer mesh moved most tested bulks' by at most about 1%. In seven films, of Cu, Ru, Mo, NiAl, MoP, CoSi and NbAs, a cutoff of 600 eV, 5 Å more vacuum, denser k-points or a finer mesh for the bands moved r²SCAN's conductance by at most 1.1%, its excess energy by 0.4% and its work function by 0.03 eV (0.7%). ", "lab_check": "The conductance hasn't been checked against measurements. The work functions missed our check, on 24 clean faces of ten elements, in films of 1.5 nm or more, against Derry, Kern and Worth's recommended values (as arXiv:1902.07811 quotes them). On average r²SCAN's were 0.28 eV (5.9%) off, PBEsol's 0.20 eV (4.2%) and RPBE's 0.41 eV (8.7%), mostly too low, where our mark was 5%. Their changes between faces were 38 to 43% off, against a mark of 35%, though about 89% had the right sign.", "results": {"r²SCAN": {"ballistic_conductance_along": {"[010]": {"in_quanta_of_2e2_over_h_per_nm_of_width": 5.97, "per_area_of_the_cross_section_per_fOhm_m2": 0.453, "the_bulk's_per_fOhm_m2": 0.581, "over_the_bulk's": 0.78, "over_the_bare_film's": 0.863, "quanta_with_the_chemical_potential_shifted_by_eV": {"-0.2": 7.58, "-0.1": 7.13, "+0.1": 5.35, "+0.2": 5.05}, "conductivity_over_the_bulk's_if_all_states_had_one_lifetime": 0.593}, "[011]": {"in_quanta_of_2e2_over_h_per_nm_of_width": 5.87, "per_area_of_the_cross_section_per_fOhm_m2": 0.445, "the_bulk's_per_fOhm_m2": 0.571, "over_the_bulk's": 0.779, "over_the_bare_film's": 0.837, "quanta_with_the_chemical_potential_shifted_by_eV": {"-0.2": 7.29, "-0.1": 6.89, "+0.1": 5.23, "+0.2": 4.9}, "conductivity_over_the_bulk's_if_all_states_had_one_lifetime": 0.593}}, "density_of_states_at_the_chemical_potential_per_eV_and_atom_of_the_conductor": 0.297, "the_bulk's_density_of_states": 0.291, "mean_of_the_two_faces'_work_functions_eV": 4.32, "adsorption_energy_eV_per_atom": -1.2}, "PBEsol": {"lengths_scaled_by": 0.9967, "ballistic_conductance_along": {"[010]": {"in_quanta_of_2e2_over_h_per_nm_of_width": 5.99, "per_area_of_the_cross_section_per_fOhm_m2": 0.455, "the_bulk's_per_fOhm_m2": 0.584, "over_the_bulk's": 0.779, "over_the_bare_film's": 0.874, "quanta_with_the_chemical_potential_shifted_by_eV": {"-0.2": 7.07, "-0.1": 7.09, "+0.1": 5.29, "+0.2": 4.93}, "conductivity_over_the_bulk's_if_all_states_had_one_lifetime": 0.595}, "[011]": {"in_quanta_of_2e2_over_h_per_nm_of_width": 5.88, "per_area_of_the_cross_section_per_fOhm_m2": 0.447, "the_bulk's_per_fOhm_m2": 0.576, "over_the_bulk's": 0.776, "over_the_bare_film's": 0.845, "quanta_with_the_chemical_potential_shifted_by_eV": {"-0.2": 6.71, "-0.1": 6.82, "+0.1": 5.2, "+0.2": 4.81}, "conductivity_over_the_bulk's_if_all_states_had_one_lifetime": 0.595}}, "density_of_states_at_the_chemical_potential_per_eV_and_atom_of_the_conductor": 0.315, "the_bulk's_density_of_states": 0.31, "mean_of_the_two_faces'_work_functions_eV": 4.32, "adsorption_energy_eV_per_atom": -1.24}, "RPBE": {"lengths_scaled_by": 1.0122, "ballistic_conductance_along": {"[010]": {"in_quanta_of_2e2_over_h_per_nm_of_width": 5.89, "per_area_of_the_cross_section_per_fOhm_m2": 0.441, "the_bulk's_per_fOhm_m2": 0.574, "over_the_bulk's": 0.768, "over_the_bare_film's": 0.819, "quanta_with_the_chemical_potential_shifted_by_eV": {"-0.2": 6.78, "-0.1": 7.12, "+0.1": 5.16, "+0.2": 4.78}, "conductivity_over_the_bulk's_if_all_states_had_one_lifetime": 0.577}, "[011]": {"in_quanta_of_2e2_over_h_per_nm_of_width": 5.82, "per_area_of_the_cross_section_per_fOhm_m2": 0.436, "the_bulk's_per_fOhm_m2": 0.562, "over_the_bulk's": 0.776, "over_the_bare_film's": 0.804, "quanta_with_the_chemical_potential_shifted_by_eV": {"-0.2": 6.44, "-0.1": 6.88, "+0.1": 5.13, "+0.2": 4.73}, "conductivity_over_the_bulk's_if_all_states_had_one_lifetime": 0.577}}, "density_of_states_at_the_chemical_potential_per_eV_and_atom_of_the_conductor": 0.333, "the_bulk's_density_of_states": 0.328, "mean_of_the_two_faces'_work_functions_eV": 4.18, "adsorption_energy_eV_per_atom": -0.65}}, "agreement_on_the_conductance_per_area": {"[010]": {"range_across_methods_as_percent_of_their_mean": 3, "it_is": "below the bulk's in every method"}, "[011]": {"range_across_methods_as_percent_of_their_mean": 3, "it_is": "below the bulk's in every method"}}, "inside_the_film": {"about": "In r²SCAN. The shares of the conductance along [010] weigh each state by its projections on the atoms' spheres, which favour d orbitals.", "layers": 5, "spacings_of_the_top_layers_in_the_bulk_and_here_A": [[2.043, 2.097], [2.043, 2.131], [2.043, 2.056]], "the_cover": {"atoms_per_nm2": 6.0, "height_over_the_conductor's_highest_atom_A": 0.31, "bonds_within_1.25_times_its_shortest_A": {"Al": [2.07, 2.07, 2.07, 2.07], "Sc": [2.46]}, "percent_of_the_conductance": 7.8}, "percent_of_the_conductance_by_layer_from_the_top": [["Al2", 7.2], ["AlSc", 37.9], ["Al2", 10.1], ["AlSc", 26.9], ["Al2", 10.2]]}, "structure_in_r²SCAN": {"repeat_A": [[4.0866, 0.0, 0.0], [0.0, 4.0866, 0.0]], "currents'_directions": {"[010]": [1.0, 0.0, 0.0], "[011]": [0.707, 0.707, 0.0]}, "atoms_A": [["Al", 2.048, 4.185, 7.523], ["Al", 0.005, 2.142, 7.523], ["Al", 2.048, 2.142, 9.575], ["Sc", 0.005, 4.185, 9.625], ["Al", 2.048, 4.185, 11.656], ["Al", 0.005, 2.142, 11.656], ["Al", 2.048, 2.142, 13.845], ["Sc", 0.005, 4.185, 13.728], ["Al", 2.048, 4.185, 15.884], ["Al", 0.005, 2.142, 15.884], ["N", 0.005, 0.099, 16.191]]}, "run_times": ["r²SCAN relaxation of a bulk crystal, in VASP, 3 runs (1 to 4 atoms): 12 to 28 s each on 16 vCPUs (AMD EPYC).", "r²SCAN bands of a bulk crystal, in VASP (4 atoms): 249 s on 32 vCPUs (Intel Xeon).", "PBEsol relaxation of a bulk crystal, in VASP, 4 runs (1 to 4 atoms): 6 to 19 s each on 16 vCPUs (AMD EPYC).", "PBEsol bands of a bulk crystal, in VASP (4 atoms): 132 s on 32 vCPUs (AMD EPYC).", "RPBE relaxation of a bulk crystal, in VASP, 4 runs (1 to 4 atoms): 6 to 17 s each on 16 vCPUs (AMD EPYC).", "RPBE bands of a bulk crystal, in VASP (4 atoms): 50 s on 32 vCPUs (AMD EPYC).", "PBEsol relaxation of a film, in VASP, 9 runs (10 to 11 atoms): 22 to 612 s each on 16 vCPUs (AMD EPYC, Intel Xeon).", "r²SCAN relaxation of a film, in VASP, 2 runs (10 to 11 atoms): 223 to 332 s each on 16 vCPUs (AMD EPYC).", "r²SCAN single point of a film, in VASP, 5 runs (10 to 11 atoms): 138 to 196 s each on 16 vCPUs (AMD EPYC, Intel Xeon).", "r²SCAN bands of a film, in VASP, 2 runs (10 to 11 atoms): 2,271 to 2,478 s each on 16 vCPUs (AMD EPYC).", "r²SCAN single point of a bulk crystal, in VASP, 2 runs (1 to 4 atoms): 20 to 131 s each on 16 vCPUs (AMD EPYC).", "PBEsol bands of a film, in VASP, 2 runs (10 to 11 atoms): 917 to 1,339 s each on 16 vCPUs (AMD EPYC).", "PBEsol single point of a bulk crystal, in VASP, 2 runs (1 to 4 atoms): 5 to 25 s each on 16 vCPUs (AMD EPYC).", "RPBE bands of a film, in VASP, 2 runs (10 to 11 atoms): 742 to 976 s each on 16 vCPUs (AMD EPYC).", "RPBE single point of a bulk crystal, in VASP, 2 runs (1 to 4 atoms): 37 to 124 s each on 16 vCPUs (AMD EPYC).", "PBEsol relaxation of a film, in VASP, which ended unfinished (11 atoms): 1,428 s on 16 vCPUs (AMD EPYC).", "r²SCAN relaxation of a molecule, in VASP, 2 runs (2 atoms): 21 to 35 s each on 16 vCPUs (AMD EPYC).", "r²SCAN single point of a molecule, in VASP (2 atoms): 20 s on 16 vCPUs (AMD EPYC).", "PBEsol single point of a film, in VASP (10 atoms): 68 s on 16 vCPUs (AMD EPYC).", "PBEsol relaxation of a molecule, in VASP, 2 runs (2 atoms): 8 to 25 s each on 16 vCPUs (AMD EPYC, Intel Xeon).", "PBEsol single point of a molecule, in VASP (2 atoms): 11 s on 16 vCPUs (AMD EPYC).", "RPBE single point of a film, in VASP (10 atoms): 99 s on 16 vCPUs (AMD EPYC).", "RPBE relaxation of a molecule, in VASP, 2 runs (2 atoms): 7 to 18 s each on 16 vCPUs (AMD EPYC, Intel Xeon).", "RPBE single point of a molecule, in VASP (2 atoms): 19 s on 16 vCPUs (AMD EPYC)."]}